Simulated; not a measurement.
{"formula": "Ag2NiSnF8", "space_group": "P2/m", "property": "Mössbauer parameters", "of": {"nucleus": "119Sn"}, "method": {"name": "r²SCAN", "program": "dft", "known_error": "In our tests its isomer shifts missed 27 measured ones by 0.12 mm/s on average, and its splittings were typically a quarter off, and too large for tin(II)."}, "notes": ["Those differ slightly, which adds to the error of any difference between the runs, and can by itself fail a check.", "The parameters are for atoms at rest. Velocities are for the γ ray of 23.87 keV. They are calculated without the U, on the structure and in the magnetic order that r²SCAN+U gave. The splitting has the sign of eQVzz, for the excited level's tabulated quadrupole moment Q of −132 mb (Stone, IAEA, INDC(NDS)-0833, 2021).", "The hyperfine field rests on the calculated magnetic order, leaves out its orbital and dipolar parts, and isn't given as a value. At Sb in Pd₂MnSb it was 15% too large (Phys. Rev. C 13, OSTI 7362589).", "The isomer shift is against CaSnO₃ or SnO₂, from the density at the nucleus by a straight line that is fitted to the measured shifts of 27 sites. How well it ranks similar crystals hasn't been tested.", "Spin–orbit coupling is left out, which can move the gradients at and beside Sn. In our tests it moved some heavy elements' by next to nothing, and Bi's in Bi₂Se₃ by over half.", "The gradients are those of the magnetic state, whose order, uneven filling of the orbitals or slight distortion can give a site a gradient or an asymmetry that the structure's symmetry forbids.", "The remaining notes are on the crystal's structure and ground state.", "In our tests on five chlorides and bromides, the gap in r²SCAN with a U was up to 1.5 eV too narrow. We have tested no fluoride, whose gap may be several eV too narrow.", "r²SCAN+U can choose the wrong magnetic order, or give one to a crystal that really has none."], "structure": {"cell": {"a": 5.054, "b": 6.361, "c": 5.578, "beta": 91.76}, "sites": [["Ag", "2i", 0, 0.23, 0], ["Ni", "1g", 0.5, 0, 0.5], ["Sn", "1h", 0.5, 0.5, 0.5], ["F", "2m", 0.2725, 0, 0.223], ["F", "2n", 0.264, 0.5, 0.2143], ["F", "4o", 0.2947, 0.263, 0.6372]], "relaxed_in": "r²SCAN+U (U = 2.4 eV on Ni)", "starting_structure": "a calculated one from the Alexandria database"}, "values": {"sites": {"Sn": {"isomer_shift_mm_per_s": -0.17, "quadrupole_splitting_mm_per_s": -0.65, "Vzz_1e21_V_per_m2": 7.8, "asymmetry": 0.28, "Vzz_axis": "at 90° to its shortest bond (to F)", "contact_hyperfine_field_T": null}}}, "ground_state": {"method": "r²SCAN+U", "program": "dft", "energy_above_hull_meV_per_atom": 80, "magnetic_order": "antiferromagnetic"}, "notes_on_the_results": {"notes": ["At Sn the calculation gives a contact hyperfine field of zero.", "By Löwdin's projections, Sn's valence shell holds 0.74 s and 1.21 p electrons, of which the p orbital along the axis of Vzz holds 0.38 electrons, and the two across it 0.41 each on average. These counts move charge from anions to cations, so they compare only between sites with like neighbours, and to about 0.03 electron. In our tests an imbalance of under 0.2 electron followed the gradient poorly. In a few test crystals an s electron was worth about +3.6 mm/s of shift, and a p electron −0.4."]}, "run_times": {"this_property": ["r²SCAN single point (24 atoms, 24 k-points, spin-polarised): 44 s on 4 vCPUs (AMD EPYC).", "r²SCAN single point (24 atoms, 135 k-points, spin-polarised): 35 s on 16 vCPUs (AMD EPYC).", "r²SCAN single point with electric field gradients (24 atoms, 135 k-points, spin-polarised): 30 s on 16 vCPUs (AMD EPYC).", "r²SCAN single point (24 atoms, 135 k-points, spin-polarised): 37 s on 16 vCPUs (AMD EPYC).", "Together these used 30 vCPU-minutes."]}}